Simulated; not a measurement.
{"formula": "Mg2ZrIr", "space_group": "F-43m", "property": "plasma frequency and Fermi velocity", "method": {"name": "r²SCAN", "program": "The DFT code and BoltzTraP2 26.3.1", "known_error": "In our tests on 28 metals, its plasma frequencies missed the measured ones by 13% in the median and were mostly too high, most of all in the magnets Fe and FeSn, at 1.7 and 2.6 times the measured."}, "notes": ["BoltzTraP2 interpolated the bands from 104 irreducible k-points. The sums over the Fermi surface are at 300 K, without spin–orbit coupling. The plasma frequency is Drude's, unscreened. All electrons are taken to have one mean free path λ, which isn't calculated. Correlations that make electrons heavier are left out.", "These are the figures of the magnetic order that is given, and can change much with that order."], "caution": "The crystal's structure or ground state is in some doubt; see the notes after the results.", "structure": {"cell": {"a": 6.577}, "sites": [["Mg", "4a", 0, 0, 0], ["Mg", "4c", 0.25, 0.25, 0.25], ["Zr", "4b", 0.5, 0.5, 0.5], ["Ir", "4d", 0.75, 0.75, 0.75]], "relaxed_in": "r²SCAN", "starting_structure": "a calculated one from the Open Quantum Materials Database"}, "values": {"plasma_frequency_eV": 2.89, "rms_fermi_velocity_1e5_m_per_s": 2.03, "resistivity_times_mean_free_path_1e-16_ohm_m2": 14.6, "spin_polarisation_of_current_percent": -17}, "ground_state": {"method": "r²SCAN", "program": "dft", "energy_above_hull_meV_per_atom": 87, "magnetic_order": "ferromagnetic", "kind_of_order_is_decided_in_this_method": false}, "notes_on_the_results": {"notes": ["The mean plasma frequency is 1.86 eV for the majority spin and 2.21 eV for the minority spin, which add in squares. In these sums the two spins have 0.72 and 0.66 states per eV and atom, with root-mean-square velocities of 1.81 and 2.25 × 10⁵ m/s. With one relaxation time, the current's spin polarisation is 17%, in favour of the minority spin.", "The remaining notes are on the crystal's structure and ground state.", "The magnetic order is undecided, since the lowest states are too close to rank with confidence. DFT often gives a metal weak moments that the real one lacks, so this one's may not be real.", "The moments vanish in a run with spin–orbit coupling, so the magnetic order that is given may exist only without it."]}, "run_times": {"this_property": ["r²SCAN single point with band energies, 2 runs (4 atoms, 14×14×14 k-mesh, spin-polarised): 28 s (bands at 104 k-points) and 32 s (bands at 45 k-points) on 4 vCPUs (Intel Xeon).", "r²SCAN single point with band energies (4 atoms, 14×14×14 k-mesh, bands at 320 k-points, spin-polarised): 12 s on 16 vCPUs (AMD EPYC).", "BoltzTraP2, band interpolation and Boltzmann transport, 2 runs (4 atoms, 4 bands): 5 s (45 irreducible k-points) and 5 s (104 irreducible k-points) on 4 vCPUs (Intel Xeon).", "Together these used 7.9 vCPU-minutes."]}}